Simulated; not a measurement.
{"formula": "C14H18O10S2", "space_group": "P-1", "property": "orbital make-up of the electronic states", "method": {"name": "r²SCAN+rVV10, with Löwdin's projections of the states", "program": "our DFT code", "known_error": "In our tests on 61 crystals, our DFT code and VASP agreed within 0.05 eV on a centre and 1 point on a share nine times in ten, but another choice of orbitals often changes a share by 10 to 60% of itself, and typically moves a centre by 0.1 eV, or by 0.3 for an early metal's d and 0.7 for a metal's p."}, "notes": ["Our DFT code projects the states on free atoms' orbitals, made orthogonal by Löwdin's method, and our own script averages over energy, so counts and shares are approximate.", "A shell's centre is the mean energy of the middle 80% of its filled states, over all its element's atoms, and its marks are the means around their 10% and 90% points. Its count includes its share of the bonds, so a formally empty shell has one too.", "What a shell has below the lowest energy that is counted, as in the 2s bands of N, O and F, is left out, so its count can be short.", "Energies are from the valence-band top, and states are counted down to −12 eV. A shell may have gaps between its marks, so its centre is a mean and needn't be a level. Weight in a distant band can pull a mark far out, and the centre too.", "The shares of the highest filled and the lowest empty state are means over any states that are degenerate with them. Those within 0.3 eV can differ, since a flatter band nearby can outweigh that state.", "The rest of the states lies in shells that aren't named, such as most elements' outer s, or in no orbital, as between the atoms.", "The remaining notes are on the crystal's structure and ground state.", "In a crystal of molecules, the gap in r²SCAN+rVV10 was typically 35 to 45% narrower than by G₀W₀ in our tests."], "values": {"filled_shells": {"C 2p": {"electrons_per_atom": 2.6, "centre_eV": -4.79, "lower_mark_eV": -8.6, "upper_mark_eV": -1.4}, "H 1s": {"electrons_per_atom": 0.6, "centre_eV": -5.27, "lower_mark_eV": -9.6, "upper_mark_eV": -2.9}, "O 2p": {"electrons_per_atom": 4.7, "centre_eV": -3.4, "lower_mark_eV": -7.6, "upper_mark_eV": -0.5}, "S 3p": {"electrons_per_atom": 2.7, "centre_eV": -3.96, "lower_mark_eV": -6.2, "upper_mark_eV": -0.2}}, "shares_within_0.3_eV_of_the_valence_band_top_percent": {"O 2p": 51, "S 3p": 23, "C 2p": 14, "H 1s": 4, "the rest": 8}, "shares_within_0.3_eV_of_the_conduction_band_bottom_percent": {"C 2p": 74, "O 2p": 22, "the rest": 4}, "shares_of_the_highest_filled_state_percent": {"O 2p": 49, "S 3p": 25, "C 2p": 14, "H 1s": 3, "the rest": 8}, "shares_of_the_lowest_empty_state_percent": {"C 2p": 74, "O 2p": 21, "the rest": 4}}, "structure": {"cell": {"a": 7.265, "b": 7.129, "c": 8.831, "alpha": 81.29, "beta": 80.79, "gamma": 74.04}, "sites": [["C", "2i", 0.0229, 0.1734, 0.4101], ["C", "2i", 0.0309, 0.3709, 0.3281], ["C", "2i", 0.0674, 0.9487, 0.6444], ["C", "2i", 0.0896, 0.1203, 0.5536], ["C", "2i", 0.1429, 0.9064, 0.7969], ["C", "2i", 0.4029, 0.307, 0.9522], ["C", "2i", 0.4527, 0.7409, 0.3456], ["H", "2i", 0.1065, 0.7908, 1.0032], ["H", "2i", 0.1521, 0.2182, 0.5992], ["H", "2i", 0.2058, 0.5329, 0.2536], ["H", "2i", 0.2828, 0.2519, 0.9351], ["H", "2i", 0.3241, 0.7853, 0.4271], ["H", "2i", 0.3776, 0.4629, 0.9112], ["H", "2i", 0.428, 0.2759, 0.0727], ["H", "2i", 0.4389, 0.1861, 0.6401], ["H", "2i", 0.5106, 0.582, 0.3569], ["O", "2i", 0.0386, 0.8212, 0.9077], ["O", "2i", 0.1111, 0.5093, 0.7144], ["O", "2i", 0.2044, 0.4012, 0.3155], ["O", "2i", 0.2262, 0.7246, 0.1474], ["O", "2i", 0.2873, 0.9522, 0.8145], ["S", "2i", 0.3856, 0.8263, 0.1563]], "relaxed_in": "r²SCAN+rVV10", "starting_structure": "a measured one from the Crystallography Open Database"}, "ground_state": {"method": "r²SCAN+rVV10", "program": "our DFT code", "energy_above_hull_meV_per_atom": 185, "magnetic_order": "none"}, "notes_on_the_results": {"notes": ["The remaining notes are on the crystal's structure and ground state.", "Its volume ends 5% smaller than in the measured structure from which it began. The calculation leaves out thermal and zero-point expansion."]}, "run_times": {"this_property": ["Our DFT code, r²SCAN+rVV10 single point with density of states (44 atoms, 48 k-points, 448-point k-mesh for the density of states): 88 s on 16 vCPUs (AMD EPYC)."]}}